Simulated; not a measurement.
{"formula": "Au4Sn", "space_group": "C2/m", "property": "plasma frequency and Fermi velocity", "method": {"name": "r²SCAN", "program": "The DFT code and BoltzTraP2 26.3.1", "known_error": "In our tests on 28 metals, its plasma frequencies missed the measured ones by 13% in the median and were mostly too high, most of all in the magnets Fe and FeSn, at 1.7 and 2.6 times the measured."}, "notes": ["BoltzTraP2 interpolated the bands from 1663 irreducible k-points. The sums over the Fermi surface are at 300 K, without spin–orbit coupling. The plasma frequency is Drude's, unscreened. All electrons are taken to have one mean free path λ, which isn't calculated. Correlations that make electrons heavier are left out."], "structure": {"cell": {"a": 9.415, "b": 4.043, "c": 6.628, "beta": 132.2}, "sites": [["Au", "4i", 0.1949, 0, 0.7998], ["Au", "4i", 0.3932, 0, 0.5865], ["Sn", "2a", 0, 0, 0]], "relaxed_in": "r²SCAN", "starting_structure": "a calculated one from the Alexandria database"}, "values": {"plasma_frequency_eV": 6.47, "rms_fermi_velocity_1e5_m_per_s": 10.5, "resistivity_times_mean_free_path_1e-16_ohm_m2": 13.0, "lowest_plasma_frequency_eV": 6.2, "highest_plasma_frequency_eV": 6.9, "resistivity_times_mean_free_path_along_best_axis_1e-16_ohm_m2": 11.2, "resistivity_times_mean_free_path_along_worst_axis_1e-16_ohm_m2": 14.4}, "ground_state": {"method": "r²SCAN", "program": "dft", "energy_above_hull_meV_per_atom": 57, "magnetic_order": "none"}, "notes_on_the_results": {"notes": ["The plasma frequency is 6.90 eV at 11° from the normal to the ab plane, 6.30 at 11° from a and 6.20 along b, with a root mean square of 6.47. On their own k-mesh, these sums have 0.27 states per eV and atom at the Fermi level.", "The resistivity times λ is 11.2 × 10⁻¹⁶ Ω m² at 17° from the normal to the ab plane, 13.9 at 17° from a and 14.4 along b, with a harmonic mean of 13.0."]}, "run_times": {"this_property": ["r²SCAN single point with band energies, 3 runs (5 atoms, 500 k-points): from 23 s (bands at 238 k-points) to 26 s (bands at 320 k-points) on 4 vCPUs (AMD EPYC), summing to 73 s.", "r²SCAN single point with band energies, 3 runs (5 atoms, 500 k-points): from 9 s (bands at 621 k-points) to 10 s (bands at 832 k-points) on 16 vCPUs (AMD EPYC), summing to 28 s.", "BoltzTraP2, band interpolation and Boltzmann transport, 3 runs (5 atoms, 4 bands): from 10 s (621 irreducible k-points) to 24 s (1,663 irreducible k-points) on 4 vCPUs (AMD EPYC), summing to 46 s.", "Together these used 15 vCPU-minutes."]}}